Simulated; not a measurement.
{"formula": "Na2Co(PO4)F", "space_group": "Pbcn", "property": "magnetic ordering temperature, exchange couplings and magnons", "method": {"name": "r²SCAN+U (U = 2.3 eV on Co) fit to collinear orders' energies, with a classical Monte Carlo", "program": "The DFT code and UppASD 6.0.2", "known_error": "On oxides and fluorides with a U it was mostly too low, and came within a quarter of the measured ordering temperature for 7 of 9 in our first test but only 1 of 11 in a second, where it gave 0.1 to 2 times the measured one, and it was far too high for a ferromagnetic iodide."}, "notes": ["These values belong to the calculated collinear order, which may well not be the real one, and another order would have others.", "The couplings are from the energies of collinear orders, with the relaxed crystal held. 12 runs were made, in cells of up to 144 atoms. The k-meshes have 6 to 12 points.", "The model leaves out anisotropy, which can hold a collinear order against a small gain.", "The Curie–Weiss temperature is much rougher than an ordering temperature, and can have the wrong sign where couplings compete.", "A coupling's neighbours are the number of such pairs that an atom of its first site has, on average.", "With the same couplings, quantum spins S would have mean-field and Curie–Weiss temperatures (S + 1)/S times as large as these classical ones.", "With a U the couplings and magnons may still be too strong. Classical spins order too low, which can hide that in the temperature.", "The remaining notes are on the crystal's structure and ground state.", "In our tests on oxides, the gap in r²SCAN with a U missed measured ones by 0.5 eV on average, and was about as often too wide as too narrow.", "r²SCAN+U can choose the wrong magnetic order, or give one to a crystal that really has none."], "caution": "Some of these results are doubtful; see the notes after them.", "structure": {"cell": {"a": 5.213, "b": 13.775, "c": 11.662}, "sites": [["Na", "8d", 0.2361, 0.2442, 0.1718], ["Na", "8d", 0.244, 0.3762, 0.9156], ["Co", "8d", 0.22, 0.4886, 0.673], ["P", "8d", 0.2052, 0.1187, 0.9118], ["O", "8d", 0.0891, 0.1052, 0.6055], ["O", "8d", 0.1572, 0.4649, 0.3468], ["O", "8d", 0.2089, 0.2829, 0.3667], ["O", "8d", 0.232, 0.3891, 0.5409], ["F", "4c", 0, 0.0965, 0.25], ["F", "4c", 0, 0.6265, 0.25]], "relaxed_in": "r²SCAN+U (U = 2.3 eV on Co)", "starting_structure": "a measured one from the Crystallography Open Database"}, "values": {"neel_temperature_K": null, "mean_field_temperature_K": null, "curie_weiss_temperature_K": 0.65, "model_keeps_the_order": false, "magnon_bandwidth_meV": null, "mean_spins_with_what_they_induce_μB": {"Co": 3.0}, "chief_couplings": [{"pair": "Co–Co", "distance_Å": 2.91, "neighbours": 1, "spins": "parallel", "J_meV": -0.18}, {"pair": "Co–Co", "distance_Å": 3.43, "neighbours": 1, "spins": "parallel", "J_meV": 0.44}, {"pair": "Co–Co", "distance_Å": 4.65, "neighbours": 1, "spins": "opposed", "J_meV": -0.03}, {"pair": "Co–Co", "distance_Å": 4.99, "neighbours": 1, "spins": "opposed", "J_meV": -0.2}, {"pair": "Co–Co", "distance_Å": 5.21, "neighbours": 2, "spins": "parallel", "J_meV": 0.01}, {"pair": "Co–Co", "distance_Å": 5.84, "neighbours": 2, "spins": "opposed", "J_meV": 0.05}]}, "ground_state": {"method": "r²SCAN+U", "program": "dft", "energy_above_hull_meV_per_atom": 0, "magnetic_order": "antiferromagnetic", "kind_of_order_is_decided_in_this_method": false}, "notes_on_the_results": {"notes": ["They are fitted to E = −Σ J e·e over pairs of unit vectors, so a positive J favours parallel spins. There are 7 couplings, out to 6.9 Å, which take in those of longer bonds. Of the couplings, 1 is too small to tell from none, and taken as none. The fit misses the energies by 0.01 meV per spin, where those energies span 0.79 meV per spin. One of the orders lies 0.11 meV per spin below the calculated order.", "All of one atom's couplings add up to: Co +0.42 meV. In such a sum each counts as positive where it favours this order. In the model, parallel spins lie 0.13 meV per spin above this order, with the structure held.", "Cooled in UppASD, the model ends in a spiral or canted state, 0.12 meV per spin below this order. That gain is 35.4% of the cooled state's energy. In that state the Co–Co pairs at 2.91 Å that are parallel in this order have a mean cosine of −0.99, and the Co–Co pairs at 5.21 Å that are parallel in this order have a mean cosine of −0.94.", "In a classical Monte Carlo (UppASD) the cooled state orders at 0.19 K, against 2.5 K in mean field. Since that state isn't the collinear order that was calculated, neither of its temperatures is given as a value. In one direction its order has next to no stiffness, since its layers or chains are hardly coupled or since couplings cancel, and a lone layer or chain of such spins never quite orders. So the Monte Carlo's figure is only an estimate: the temperature at which the order spreads across the finite sample that was simulated, or across one of its layers. Whether and where the real crystal orders would depend on its anisotropy and on quantum fluctuations, which are left out.", "The remaining notes are on the crystal's structure and ground state.", "The magnetic order is undecided, since the lowest states are too close to rank with confidence.", "The gap depends on the order: in r²SCAN+U and on the same k-points, another state, with a net moment of 1.5 μB per formula unit, has a gap that is 0.07 eV narrower."]}, "run_times": {"this_property": ["r²SCAN+U single point, 12 runs (spin-polarised): from 51 s (72 atoms, 12 k-points) to 1.8 min (144 atoms, 6 k-points) on 16 vCPUs (Intel Xeon), summing to 14 min.", "UppASD, classical Heisenberg Monte Carlo temperature scan with the model's ground state (8 spins and 32 couplings per cell, supercells of some thousands of spins): 71 s on 16 vCPUs (AMD EPYC).", "Together these used 4.0 vCPU-hours."]}}